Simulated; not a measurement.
{"formula": "CrN", "space_group": "Fm-3m", "property": "the electronic and static permittivities, Born charges and optical vibrations at Γ", "method": {"name": "the dielectric response, starting from the crystal as relaxed in r²SCAN", "program": "our DFT code", "run_in": "PBEsol+U", "as_run": ["Perturbation theory here doesn't take r²SCAN with spin, so the crystal was relaxed again in PBEsol+U, with a U of 2.8 eV on Cr. Its cell is then 0.1% larger, and its gap on the k-mesh is 0.32 eV."], "by_quantity": ["birefringence: PBEsol+U, of the electrons alone, at long wavelengths, on the crystal relaxed again in that, with a U of 2.8 eV on Cr; in size", "electronic permittivity, static permittivity: PBEsol+U, on the crystal relaxed again in that, with a U of 2.8 eV on Cr", "refractive index: PBEsol+U, of the electrons alone, at long wavelengths, on the crystal relaxed again in that, with a U of 2.8 eV on Cr"], "in_general": "Perturbation theory gives the electronic permittivity and Born charges, without dispersion corrections. Where it can't take the ground state's functional, the crystal is relaxed in another. Harmonic vibrations give the ions' part. Against measurements, r²SCAN's electronic permittivity was typically 5% off (HSE06's 2%), at worst 31% high or 66% low, and the top frequency 3%. Across 120 crystals, r²SCAN's static permittivity was typically 4% off below 20, and 21% above. Our DFT code gives the electrons' response and force constants. A repeat uses VASP. Our own scripts take slopes where VASP gives only forces or Berry phases, impose symmetry and sum rules, find the modes, and apply Gonze and Lee's formulas.", "caveats": ["In our tests on other crystals, without a U, PBEsol's electronic permittivity was typically 10% above measurement, and more at narrow gaps."]}, "notes": ["Our DFT code calculated the response to a field and the vibrations at Γ by perturbation theory in PBEsol+U, for the relaxed crystal, in its magnetic order and averaged over that order's domains."], "structure": {"cell": {"a": 4.142}, "sites": [["Cr", "4a", 0, 0, 0], ["N", "4b", 0.5, 0.5, 0.5]], "relaxed_in": "r²SCAN", "starting_structure": "a measured one from the Crystallography Open Database"}, "values": {"electronic_permittivity": 20.28, "static_permittivity": 51.8, "refractive_index": 4.503, "birefringence": 0, "lowest_optical_vibration_at_Γ_in_cm⁻¹": 396, "highest_vibration_at_Γ_without_the_longitudinal_shift_in_cm⁻¹": 396, "highest_vibration_at_Γ_with_the_longitudinal_shift_in_cm⁻¹": 634}, "notes_on_the_results": {"notes": ["Perturbation theory here doesn't take r²SCAN with spin, so the crystal was relaxed again in PBEsol+U, with a U of 2.8 eV on Cr. Its cell is then 0.1% larger, and its gap on the k-mesh is 0.32 eV. In our tests on other crystals, without a U, PBEsol's electronic permittivity was typically 10% above measurement, and more at narrow gaps.", "Electronic permittivity ε∞, with the ions held: 20.28. Well below the gap and above the vibrations, the mean gives a refractive index of 4.503.", "Born charges in e, as means over directions: Cr +4.45, N −4.45.", "Static permittivity, with the ions free and the cell held: 51.8. The ions' part comes from the vibration at 396 cm⁻¹, whose kinetic energy is 79% N and 21% Cr.", "Optical vibrations at Γ, without the longitudinal shift, in cm⁻¹: 396* (×3). Those marked * are infrared-active. With the field that a long polar wave brings, the highest frequency in any direction is 634 cm⁻¹."]}, "run_times": {"this_calculation": ["Our DFT code, PBEsol+U single point, 14 runs (8 atoms, spin-polarised): from 2 s (80 k-points, light settings) to 17 s (640 k-points) on 4 vCPUs (Intel Xeon), summing to 1.7 min.", "Our DFT code, PBEsol+U search for the lowest filling of the orbitals, 2 runs (8 atoms, 32 k-points, spin-polarised, light settings): 2 s each on 4 vCPUs (Intel Xeon).", "Our DFT code, PBEsol+U relaxation (8 atoms, 240 k-points, spin-polarised, 7 steps): 54 s on 4 vCPUs (Intel Xeon).", "Our DFT code, PBEsol+U single point with band energies (8 atoms, 540 k-points, bands at 301 k-points, spin-polarised): 7 s on 16 vCPUs (Intel Xeon).", "Our DFT code, PBEsol+U single point with band energies, 3 runs (8 atoms, 540 k-points, spin-polarised): from 12 s (bands at 28 k-points) to 12 s (bands at 10 k-points) on 4 vCPUs (Intel Xeon), summing to 36 s.", "Our DFT code, PBEsol+U DFPT Γ-point phonons, permittivity and Born charges with their ground state (8 atoms, 540 k-points, 6,048-point k-mesh for the field's response in a reduced basis, spin-polarised): 8.2 min on 32 vCPUs (AMD EPYC).", "Together these used 4.6 vCPU-hours."]}}